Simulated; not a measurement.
{"series": "Loss of F from MF2 as a radical, in the gas", "what_changes": "the central atom, M", "about": "These values are gathered from the members' own records, and the series may have further members that aren't given here. A pair of members is compared in the methods that have both. The methods disagree on it if two put it in opposite orders, each by more than any stated margin, and it's otherwise too close to tell if one is within that margin. Signs are counted likewise. A percentage is null where the mean size is within the margin. Agreement between methods doesn't show that they're right.", "quantities": [{"quantity": "the reaction's enthalpy at 298 K, in kJ/mol", "methods_and_checks": [{"for": ["BeF2", "MgF2", "CaF2", "SrF2", "BaF2", "ZnF2", "CdF2", "AlF2", "GaF2", "InF2", "CF2", "SiF2", "GeF2", "SnF2", "PbF2", "PF2", "AsF2", "SbF2", "BiF2", "SF2", "SeF2", "TeF2", "XeF2"], "about": "Single points, in Gaussian bases, on PBE0-D3(BJ) structures, with shared vibrational and spin–orbit terms. CCSD(T) is in a triple-zeta basis, with MP2's correction to quadruple zeta. A member may never have been made. The check that follows covers only the members that are marked as within it. On 36 measured main-group bond enthalpies (nearly all to H, halogens or alkyls, and none of them to Ga or In), ωB97M-V is off by a mean of 10 kJ/mol (3.1%), and passes the marks that were set beforehand."}, {"for": ["ScF2", "YF2", "LaF2", "TiF2", "HfF2", "NbF2", "TaF2", "CrF2", "MoF2", "WF2", "MnF2", "ReF2", "FeF2", "RuF2", "CoF2", "RhF2", "IrF2", "NiF2", "PdF2", "PtF2", "CuF2"], "about": "Single points, in Gaussian bases, on PBE0-D3(BJ) structures, with shared vibrational and spin–orbit terms. CCSD(T) is in a triple-zeta basis, with MP2's correction to quadruple zeta. A member may never have been made. The check that follows covers only the members that are marked as within it. On 30 measured transition metals' bond enthalpies (nearly all to F, Cl or methyl, and none of them to Zr or Hf), ωB97M-V is off by a mean of 18 kJ/mol (4.8%), and passes the marks that were set beforehand."}], "members": [{"member": "BeF2", "ωB97M-V": 697.1, "PBE0-D3(BJ)": 669.0, "r²SCAN-D4": 675.3, "ωB97M(2)": 679.2, "CCSD(T)": 700.1}, {"member": "MgF2", "ωB97M-V": 580.0, "PBE0-D3(BJ)": 554.1, "r²SCAN-D4": 566.7, "ωB97M(2)": 560.4, "CCSD(T)": 580.3}, {"member": "CaF2", "ωB97M-V": 589.5, "PBE0-D3(BJ)": 568.5, "r²SCAN-D4": 586.4, "ωB97M(2)": 569.9, "CCSD(T)": 579.9}, {"member": "SrF2", "ωB97M-V": 575.8, "PBE0-D3(BJ)": 555.2, "r²SCAN-D4": 571.2, "ωB97M(2)": 558.4, "CCSD(T)": 566.3}, {"member": "BaF2", "ωB97M-V": 592.6, "PBE0-D3(BJ)": 573.1, "r²SCAN-D4": 589.9, "ωB97M(2)": 574.2, "CCSD(T)": 574.3}, {"member": "ScF2", "note": "In ωB97M-V, ScF is a mixture of spins (⟨S²⟩ is 0.35, against 0.00 for a pure singlet), and its energy isn't corrected for that. The methods disagree on the spin of ScF: the triplet is lower in PBE0-D3(BJ) and r²SCAN-D4. Every value is for the singlet.", "ωB97M-V": 618.3, "PBE0-D3(BJ)": 625.0, "r²SCAN-D4": 640.4, "ωB97M(2)": 626.4, "CCSD(T)": 614.9}, {"member": "YF2", "ωB97M-V": 603.8, "PBE0-D3(BJ)": 619.1, "r²SCAN-D4": 637.4, "ωB97M(2)": 607.1, "CCSD(T)": 594.7}, {"member": "LaF2", "note": "In ωB97M-V, LaF is a mixture of spins (⟨S²⟩ is 0.20, against 0.00 for a pure singlet), and its energy isn't corrected for that.", "ωB97M-V": 644.7, "PBE0-D3(BJ)": 641.0, "r²SCAN-D4": 650.3, "ωB97M(2)": 640.4, "CCSD(T)": 622.4}, {"member": "TiF2", "note": "It's within the check.", "ωB97M-V": 617.5, "PBE0-D3(BJ)": 604.9, "r²SCAN-D4": 623.1, "ωB97M(2)": 622.1, "CCSD(T)": 631.9}, {"member": "HfF2", "note": "HfF has a degenerate ground state, whose spin–orbit lowering (about 17 kJ/mol to first order) is treated only roughly, and may be missed in part or wholly. Every method shares that error. Its own record has more doubts.", "ωB97M-V": 650.7, "PBE0-D3(BJ)": 644.5, "r²SCAN-D4": 665.7, "ωB97M(2)": 656.1, "CCSD(T)": 665.7}, {"member": "NbF2", "ωB97M-V": 641.3, "PBE0-D3(BJ)": 628.5, "r²SCAN-D4": 639.7, "ωB97M(2)": 652.5, "CCSD(T)": 652.1}, {"member": "TaF2", "note": "It's within the check. In ωB97M-V the broken-symmetry doublet (a mixture of spins, with ⟨S²⟩ = 1.10 in ωB97M-V) of TaF2 is only 0 kJ/mol higher, which is too little to be sure of its spin. TaF has a degenerate ground state, whose spin–orbit lowering (about 11 kJ/mol to first order) is treated only roughly, and may be missed in part or wholly. Every method shares that error. The DFT code warned of TaF in CCSD(T) (reference not lowest), so that method's value is less sure. Its own record has more doubts.", "ωB97M-V": 633.3, "PBE0-D3(BJ)": 658.5, "r²SCAN-D4": 688.4, "ωB97M(2)": 652.1, "CCSD(T)": 641.3}, {"member": "CrF2", "note": "It's within the check. CCSD(T) is unsure for CrF, whose T1 diagnostic is 0.062.", "ωB97M-V": 497.2, "PBE0-D3(BJ)": 482.7, "r²SCAN-D4": 496.3, "ωB97M(2)": 505.5, "CCSD(T)": 509.9}, {"member": "MoF2", "note": "It's within the check.", "ωB97M-V": 510.1, "PBE0-D3(BJ)": 496.4, "r²SCAN-D4": 508.6, "ωB97M(2)": 514.0, "CCSD(T)": 506.9}, {"member": "WF2", "note": "It's within the check. WF2 has a degenerate ground state, whose spin–orbit lowering (about 15 kJ/mol to first order) is treated only roughly, and may be missed in part or wholly. Every method shares that error. The methods disagree on the spin of WF2: the quintet is lower in r²SCAN-D4. Every value is for the triplet. The methods disagree on the spin of WF2: the broken-symmetry singlet (a mixture of spins, with ⟨S²⟩ = 1.00 in ωB97M-V) is lower in r²SCAN-D4. Every value is for the triplet.", "ωB97M-V": 610.6, "PBE0-D3(BJ)": 557.1, "r²SCAN-D4": 556.4, "ωB97M(2)": 609.1, "CCSD(T)": 600.0}, {"member": "MnF2", "note": "It's within the check.", "ωB97M-V": 541.0, "PBE0-D3(BJ)": 526.1, "r²SCAN-D4": 538.4, "ωB97M(2)": 532.4, "CCSD(T)": 538.4}, {"member": "ReF2", "note": "It's within the check. The methods disagree on the spin of ReF: the septet is lower in r²SCAN-D4. Every value is for the quintet.", "ωB97M-V": 525.2, "PBE0-D3(BJ)": 556.3, "r²SCAN-D4": 576.9, "ωB97M(2)": 543.3, "CCSD(T)": 540.5}, {"member": "FeF2", "note": "It's within the check. In ωB97M-V the broken-symmetry quartet (a mixture of spins, with ⟨S²⟩ = 4.41 in ωB97M-V) of FeF is only 2 kJ/mol higher, which is too little to be sure of its spin.", "ωB97M-V": 564.1, "PBE0-D3(BJ)": 542.4, "r²SCAN-D4": 559.0, "ωB97M(2)": 551.3, "CCSD(T)": 558.6}, {"member": "RuF2", "note": "ωB97M-V's reaction energy is 26 kJ/mol below CCSD(T)'s 534 (both electronic), so the main value is unsure. RuF2 has a degenerate ground state, whose spin–orbit lowering (about 12 kJ/mol to first order) is treated only roughly, and may be missed in part or wholly. Every method shares that error. RuF has a degenerate ground state, whose spin–orbit lowering (about 17 kJ/mol to first order) is treated only roughly, and may be missed in part or wholly. Every method shares that error.", "ωB97M-V": 501.8, "PBE0-D3(BJ)": 512.8, "r²SCAN-D4": 540.1, "ωB97M(2)": 516.7, "CCSD(T)": 527.8}, {"member": "CoF2", "note": "It's within the check. ωB97M-V's reaction energy is 34 kJ/mol below CCSD(T)'s 559 (both electronic), so the main value is unsure. In ωB97M-V, CoF is a mixture of spins (⟨S²⟩ is 2.33, against 2.00 for a pure triplet), and its energy isn't corrected for that. The DFT code warned of CoF2 in CCSD(T) (reference not lowest), so that method's value is less sure. CCSD(T) is unsure for CoF, whose T1 diagnostic is 0.103. Its own record has more doubts.", "ωB97M-V": 519.8, "PBE0-D3(BJ)": 521.8, "r²SCAN-D4": 528.8, "ωB97M(2)": 517.0, "CCSD(T)": 554.3}, {"member": "RhF2", "note": "RhF has a degenerate ground state, whose spin–orbit lowering (about 14 kJ/mol to first order) is treated only roughly, and may be missed in part or wholly. Every method shares that error. The DFT code warned of RhF2 in CCSD(T) (reference not lowest), so that method's value is less sure. Its own record has more doubts.", "ωB97M-V": 421.3, "PBE0-D3(BJ)": 429.4, "r²SCAN-D4": 451.4, "ωB97M(2)": 432.5, "CCSD(T)": 434.2}, {"member": "IrF2", "note": "IrF has a degenerate ground state, whose spin–orbit lowering (about 65 kJ/mol to first order) is treated only roughly, and may be missed in part or wholly. Every method shares that error. The DFT code warned of IrF in CCSD(T) (reference not lowest), so that method's value is less sure.", "ωB97M-V": 492.3, "PBE0-D3(BJ)": 486.2, "r²SCAN-D4": 504.1, "ωB97M(2)": 494.7, "CCSD(T)": 486.4}, {"member": "NiF2", "note": "It's within the check. The DFT code warned of NiF2 in CCSD(T) (reference not lowest), so that method's value is less sure. CCSD(T) is unsure for NiF, whose T1 diagnostic is 0.068. The DFT code warned of NiF in CCSD(T) (reference not lowest), so that method's value is less sure. Its own record has more doubts.", "ωB97M-V": 484.5, "PBE0-D3(BJ)": 485.4, "r²SCAN-D4": 515.5, "ωB97M(2)": 470.3, "CCSD(T)": 508.6}, {"member": "PdF2", "note": "PdF2 has a degenerate ground state, whose spin–orbit lowering (about 8 kJ/mol to first order) is treated only roughly, and may be missed in part or wholly. Every method shares that error. In ωB97M-V the broken-symmetry singlet (a mixture of spins, with ⟨S²⟩ = 0.52 in ωB97M-V) of PdF2 is only 4 kJ/mol higher, which is too little to be sure of its spin.", "ωB97M-V": 281.6, "PBE0-D3(BJ)": 294.4, "r²SCAN-D4": 334.4, "ωB97M(2)": 291.0, "CCSD(T)": 289.0}, {"member": "PtF2", "note": "PtF2 has a degenerate ground state, whose spin–orbit lowering (about 9 kJ/mol to first order) is treated only roughly, and may be missed in part or wholly. Every method shares that error. Its own record has more doubts.", "ωB97M-V": 413.6, "PBE0-D3(BJ)": 428.2, "r²SCAN-D4": 481.7, "ωB97M(2)": 423.5, "CCSD(T)": 432.8}, {"member": "CuF2", "note": "It's within the check. The DFT code warned of CuF2 in r²SCAN-D4 (unstable start), so that method's value is less sure. CCSD(T) is unsure for CuF, whose T1 diagnostic is 0.040.", "ωB97M-V": 361.6, "PBE0-D3(BJ)": 366.4, "r²SCAN-D4": 387.0, "ωB97M(2)": 333.0, "CCSD(T)": 370.9}, {"member": "ZnF2", "note": "It's within the check.", "ωB97M-V": 498.6, "PBE0-D3(BJ)": 482.8, "r²SCAN-D4": 494.9, "ωB97M(2)": 497.4, "CCSD(T)": 506.2}, {"member": "CdF2", "note": "It's within the check.", "ωB97M-V": 436.0, "PBE0-D3(BJ)": 416.7, "r²SCAN-D4": 428.6, "ωB97M(2)": 427.5, "CCSD(T)": 427.1}, {"member": "AlF2", "ωB97M-V": 418.6, "PBE0-D3(BJ)": 437.4, "r²SCAN-D4": 466.4, "ωB97M(2)": 429.6, "CCSD(T)": 439.1}, {"member": "GaF2", "ωB97M-V": 275.3, "PBE0-D3(BJ)": 282.4, "r²SCAN-D4": 302.6, "ωB97M(2)": 280.2, "CCSD(T)": 270.5}, {"member": "InF2", "ωB97M-V": 251.9, "PBE0-D3(BJ)": 249.8, "r²SCAN-D4": 271.5, "ωB97M(2)": 248.3, "CCSD(T)": 235.3}, {"member": "CF2", "note": "It's within the check.", "ωB97M-V": 522.0, "PBE0-D3(BJ)": 509.7, "r²SCAN-D4": 513.2, "ωB97M(2)": 516.3, "CCSD(T)": 511.8}, {"member": "SiF2", "note": "It's within the check.", "ωB97M-V": 647.5, "PBE0-D3(BJ)": 621.4, "r²SCAN-D4": 633.5, "ωB97M(2)": 642.7, "CCSD(T)": 640.8}, {"member": "GeF2", "note": "It's within the check.", "ωB97M-V": 548.2, "PBE0-D3(BJ)": 536.4, "r²SCAN-D4": 550.4, "ωB97M(2)": 551.2, "CCSD(T)": 545.4}, {"member": "SnF2", "note": "It's within the check. SnF has a degenerate ground state, whose spin–orbit lowering (about 13 kJ/mol to first order) is treated only roughly, and may be missed in part or wholly. Every method shares that error.", "ωB97M-V": 505.4, "PBE0-D3(BJ)": 494.5, "r²SCAN-D4": 509.6, "ωB97M(2)": 507.8, "CCSD(T)": 503.4}, {"member": "PbF2", "note": "It's within the check. PbF has a degenerate ground state, whose spin–orbit lowering (about 39 kJ/mol to first order) is treated only roughly, and may be missed in part or wholly. Every method shares that error.", "ωB97M-V": 427.3, "PBE0-D3(BJ)": 419.8, "r²SCAN-D4": 434.8, "ωB97M(2)": 430.0, "CCSD(T)": 426.8}, {"member": "PF2", "note": "It's within the check.", "ωB97M-V": 505.5, "PBE0-D3(BJ)": 488.7, "r²SCAN-D4": 496.5, "ωB97M(2)": 494.6, "CCSD(T)": 490.3}, {"member": "AsF2", "note": "It's within the check.", "ωB97M-V": 445.9, "PBE0-D3(BJ)": 437.2, "r²SCAN-D4": 448.4, "ωB97M(2)": 445.0, "CCSD(T)": 434.1}, {"member": "SbF2", "note": "It's within the check.", "ωB97M-V": 441.2, "PBE0-D3(BJ)": 431.5, "r²SCAN-D4": 444.2, "ωB97M(2)": 440.0, "CCSD(T)": 431.2}, {"member": "BiF2", "note": "BiF has a degenerate ground state, whose spin–orbit lowering (about 32 kJ/mol to first order) is treated only roughly, and may be missed in part or wholly. Every method shares that error.", "ωB97M-V": 363.9, "PBE0-D3(BJ)": 355.9, "r²SCAN-D4": 368.9, "ωB97M(2)": 363.3, "CCSD(T)": 355.5}, {"member": "SF2", "ωB97M-V": 379.0, "PBE0-D3(BJ)": 364.7, "r²SCAN-D4": 371.0, "ωB97M(2)": 371.9, "CCSD(T)": 367.1}, {"member": "SeF2", "note": "It's within the check.", "ωB97M-V": 347.5, "PBE0-D3(BJ)": 341.3, "r²SCAN-D4": 350.3, "ωB97M(2)": 349.0, "CCSD(T)": 340.4}, {"member": "TeF2", "note": "It's within the check. TeF has a degenerate ground state, whose spin–orbit lowering (about 22 kJ/mol to first order) is treated only roughly, and may be missed in part or wholly. Every method shares that error.", "ωB97M-V": 356.1, "PBE0-D3(BJ)": 349.3, "r²SCAN-D4": 359.5, "ωB97M(2)": 358.3, "CCSD(T)": 352.2}, {"member": "XeF2", "ωB97M-V": 233.0, "PBE0-D3(BJ)": 230.0, "r²SCAN-D4": 242.7, "ωB97M(2)": 238.4, "CCSD(T)": 239.3}], "agreement": {"margin": 4.0, "all methods": {"on_each_member's_sign": {"agree": 44, "disagree": 0}, "on_each_pair's_order": {"agree": 851, "disagree": 62, "too_close_to_tell": 33}}, "PBE0-D3(BJ) against ωB97M-V": {"on_each_member's_sign": {"agree": 44, "disagree": 0}, "on_each_pair's_order": {"agree": 887, "disagree": 20, "too_close_to_tell": 39}, "mean_difference": -6.72, "mean_absolute_difference_as_percent_of_the_mean_size": 2.8, "mean_absolute_difference_in_changes_between_members_as_percent_of_their_mean_size": 12.9}, "r²SCAN-D4 against ωB97M-V": {"on_each_member's_sign": {"agree": 44, "disagree": 0}, "on_each_pair's_order": {"agree": 872, "disagree": 47, "too_close_to_tell": 27}, "mean_difference": 9.72, "mean_absolute_difference_as_percent_of_the_mean_size": 3.5, "mean_absolute_difference_in_changes_between_members_as_percent_of_their_mean_size": 18.5}, "ωB97M(2) against ωB97M-V": {"on_each_member's_sign": {"agree": 44, "disagree": 0}, "on_each_pair's_order": {"agree": 904, "disagree": 8, "too_close_to_tell": 34}, "mean_difference": -1.08, "mean_absolute_difference_as_percent_of_the_mean_size": 1.7, "mean_absolute_difference_in_changes_between_members_as_percent_of_their_mean_size": 9.1}, "CCSD(T) against ωB97M-V": {"on_each_member's_sign": {"agree": 44, "disagree": 0}, "on_each_pair's_order": {"agree": 886, "disagree": 23, "too_close_to_tell": 37}, "mean_difference": 0.602, "mean_absolute_difference_as_percent_of_the_mean_size": 2.1, "mean_absolute_difference_in_changes_between_members_as_percent_of_their_mean_size": 10.9}}}, {"quantity": "the length of the bond that breaks, in Å", "methods_and_checks": ["Relaxed in PBE0-D3(BJ), in the DFT code. On 33 measured gas-phase bond lengths, PBE0-D3(BJ) is off by a mean of 0.009 Å (0.5%), and passes the marks that were set beforehand."], "members": [{"member": "BeF2", "PBE0-D3(BJ)": 1.378}, {"member": "MgF2", "PBE0-D3(BJ)": 1.747}, {"member": "CaF2", "PBE0-D3(BJ)": 1.987}, {"member": "SrF2", "PBE0-D3(BJ)": 2.111}, {"member": "BaF2", "PBE0-D3(BJ)": 2.206}, {"member": "ScF2", "PBE0-D3(BJ)": 1.822}, {"member": "YF2", "PBE0-D3(BJ)": 1.958}, {"member": "LaF2", "PBE0-D3(BJ)": 2.058}, {"member": "TiF2", "PBE0-D3(BJ)": 1.79}, {"member": "HfF2", "PBE0-D3(BJ)": 1.872}, {"member": "NbF2", "PBE0-D3(BJ)": 1.872}, {"member": "TaF2", "PBE0-D3(BJ)": 1.874}, {"member": "CrF2", "PBE0-D3(BJ)": 1.765}, {"member": "MoF2", "PBE0-D3(BJ)": 1.871}, {"member": "WF2", "PBE0-D3(BJ)": 1.815}, {"member": "MnF2", "PBE0-D3(BJ)": 1.787}, {"member": "ReF2", "PBE0-D3(BJ)": 1.913}, {"member": "FeF2", "PBE0-D3(BJ)": 1.748}, {"member": "RuF2", "PBE0-D3(BJ)": 1.87}, {"member": "CoF2", "PBE0-D3(BJ)": 1.731}, {"member": "RhF2", "PBE0-D3(BJ)": 1.838}, {"member": "IrF2", "PBE0-D3(BJ)": 1.836}, {"member": "NiF2", "PBE0-D3(BJ)": 1.698}, {"member": "PdF2", "PBE0-D3(BJ)": 1.864}, {"member": "PtF2", "PBE0-D3(BJ)": 1.821}, {"member": "CuF2", "PBE0-D3(BJ)": 1.717}, {"member": "ZnF2", "PBE0-D3(BJ)": 1.718}, {"member": "CdF2", "PBE0-D3(BJ)": 1.919}, {"member": "AlF2", "PBE0-D3(BJ)": 1.647}, {"member": "GaF2", "PBE0-D3(BJ)": 1.749}, {"member": "InF2", "PBE0-D3(BJ)": 1.957}, {"member": "CF2", "PBE0-D3(BJ)": 1.296}, {"member": "SiF2", "PBE0-D3(BJ)": 1.602}, {"member": "GeF2", "PBE0-D3(BJ)": 1.742}, {"member": "SnF2", "PBE0-D3(BJ)": 1.934}, {"member": "PbF2", "PBE0-D3(BJ)": 2.036}, {"member": "PF2", "PBE0-D3(BJ)": 1.585}, {"member": "AsF2", "PBE0-D3(BJ)": 1.729}, {"member": "SbF2", "PBE0-D3(BJ)": 1.904}, {"member": "BiF2", "PBE0-D3(BJ)": 2.004}, {"member": "SF2", "PBE0-D3(BJ)": 1.592}, {"member": "SeF2", "PBE0-D3(BJ)": 1.73}, {"member": "TeF2", "PBE0-D3(BJ)": 1.888}, {"member": "XeF2", "PBE0-D3(BJ)": 1.975}]}]}